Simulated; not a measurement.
{"material": "amorphous Ge₁₅Te₄₅Se₄₀", "nominal_atomic_percent": {"Ge": 15.0, "Se": 40.0, "Te": 45.0}, "how_its_cells_were_made": "A learned potential (a NEP) cooled 6 melts of about 100 atoms (starting temperature 1200 K) at 0.7 K/ps, under 0.3 GPa, and another, PET-MAD, annealed them. VASP, in r²SCAN+rVV10 without spin, then relaxed each glass's atoms and volume at 0 K. The melts were cooled under a load, which was chosen to bring six trial glasses near their measured densities. So fast a quench leaves more disorder than a real glass has, and the composition may really crystallise or unmix.", "cell": "Number 1 of 6. One cell's values scatter about the glass's.", "atoms_in_the_cell": {"Ge": 15, "Se": 40, "Te": 45}, "structure": {"method": "A learned potential's quench, last relaxed in r²SCAN+rVV10 by our DFT code.", "cubic_cell_side_angstrom": 14.9, "positions_angstrom": {"Ge": [[8.7, 14.11, 13.37], [5.36, 2.85, 3.22], [6.18, 11.77, 14.43], [4.21, 4.54, 12.42], [2.32, 1.59, 4.85], [12.28, 6.42, 7.53], [0.5, 4.19, 3.07], [13.98, 7.23, 4.5], [5.08, 10.25, 7.18], [1.88, 4.64, 9.26], [6.97, 14.54, 1.89], [2.94, 11.05, 0.71], [6.11, 0.03, 11.12], [3.37, 4.31, 0.49], [4.53, 6.88, 8.33]], "Se": [[7.52, 10.58, 1.14], [11.78, 6.59, 3.96], [3.51, 8.51, 6.92], [10.46, 5.13, 1.25], [8.57, 12.82, 8.61], [3.76, 7.4, 10.57], [14.75, 4.2, 12.37], [3.33, 1.16, 6.91], [7.19, 2.0, 1.97], [10.91, 1.92, 12.8], [4.5, 2.76, 14.02], [3.93, 14.24, 12.01], [5.56, 10.73, 9.5], [2.59, 3.31, 11.13], [12.17, 13.96, 7.38], [3.91, 1.0, 3.16], [7.52, 12.19, 12.5], [1.93, 3.91, 4.91], [1.36, 3.19, 1.09], [10.08, 12.85, 4.28], [4.65, 4.99, 2.36], [0.38, 0.38, 4.18], [3.0, 13.59, 9.93], [0.22, 3.33, 8.1], [0.58, 6.53, 2.81], [6.79, 13.27, 3.85], [3.67, 4.78, 7.71], [7.33, 1.09, 12.91], [3.23, 6.17, 13.87], [6.88, 6.64, 7.96], [4.22, 12.15, 6.1], [14.52, 6.34, 6.66], [4.29, 10.62, 13.65], [13.96, 12.85, 8.41], [6.17, 3.75, 5.34], [4.09, 10.69, 2.78], [12.64, 7.23, 9.74], [11.2, 4.29, 7.51], [9.99, 2.83, 10.79], [5.29, 13.85, 0.34]], "Te": [[8.56, 4.05, 4.67], [9.33, 14.01, 0.97], [10.94, 10.92, 14.36], [9.53, 9.75, 10.52], [12.02, 10.93, 11.81], [10.26, 7.06, 10.81], [12.34, 5.06, 12.81], [13.46, 10.29, 8.79], [10.94, 8.02, 5.97], [13.11, 7.39, 14.14], [1.85, 11.24, 9.81], [7.16, 7.43, 12.33], [1.03, 9.31, 0.57], [1.29, 7.07, 10.06], [10.63, 8.15, 0.08], [8.79, 4.22, 14.39], [1.71, 12.27, 6.78], [10.37, 10.41, 3.35], [14.83, 12.19, 12.3], [12.4, 13.67, 4.85], [5.73, 8.94, 1.92], [5.41, 2.2, 9.71], [6.5, 4.91, 11.15], [9.52, 1.37, 5.27], [1.55, 13.02, 4.03], [11.1, 14.3, 12.23], [1.25, 1.03, 8.69], [7.03, 6.24, 14.84], [7.07, 0.2, 5.66], [12.97, 10.47, 2.52], [12.48, 3.6, 0.73], [1.13, 9.65, 12.75], [14.44, 9.78, 4.72], [14.11, 0.46, 11.0], [14.29, 12.97, 0.07], [2.01, 13.55, 0.58], [7.39, 9.97, 5.96], [13.13, 3.0, 3.44], [12.31, 2.97, 9.41], [6.05, 13.13, 8.83], [10.77, 10.29, 8.07], [9.24, 0.27, 9.59], [6.86, 7.33, 5.49], [14.82, 1.82, 13.29], [7.72, 2.15, 8.12]]}}, "density": {"method": "The volume that VASP's r²SCAN+rVV10 gave after the learned potential's quench.", "known_error": "It was about 4% under the measured density in 32 chalcogenide glasses and films.", "g_per_cm3": 5.02}, "thermal_conductivity": {"method": "Calculated by the harmonic theory of Allen and Feldman, in r²SCAN+rVV10 without spin, by our plane-wave PAW DFT code. That relaxed the cell's atoms again at its volume, to 0.003 eV/Å, and found its force constants by perturbation theory, at 300 eV and Γ. They were interpolated to 4×4×4 wavevectors. The long-ranged forces of the Born charges are left out in this cell, where the filled and empty levels at that k-point, which may be a defect's, lie within 0.5 eV, and the levels there are smeared by 0.05 eV. A mode's diffusivity sums its couplings to the others by the heat flux, and we gave that sum's delta function a Gaussian's standard deviation of 0.31 meV, which is four spacings of the lower half of the modes. The modes have Bose–Einstein statistics, and the structure is frozen at every temperature. Anharmonicity, the long free paths of sound waves, any electrons' heat and a film's interfaces are left out.", "known_error": "It usually reads low, and it failed its check on changes. For about 35 chalcogenide glasses and films at room temperature, it gave a median of about 0.75 of the measured value, and 0.6 to 1.15 for eight in ten. Most bulk selenides read about 0.7, as did Ge₂Sb₂Te₅, the best-measured film, while one laboratory's films and two Te-rich glasses mostly read high. It followed the changes among bulk Ge–Ga–Se glasses, but among like tellurides it did worse than assuming none. Other temperatures are unchecked, and many such glasses soften or crystallise below 600 K.", "at_300_k_w_per_m_k": 0.124, "along_x_y_and_z_at_300_k_w_per_m_k": [0.12, 0.115, 0.136], "by_temperature_w_per_m_k": {"100 K": 0.117, "150 K": 0.121, "200 K": 0.122, "250 K": 0.123, "300 K": 0.124, "400 K": 0.124, "500 K": 0.124, "600 K": 0.124}}, "run_times": ["r²SCAN+rVV10 relaxation, perturbation theory and Allen–Feldman sums in our DFT code (100 atoms): 2,816 s on 16 vCPUs (AMD EPYC)."]}